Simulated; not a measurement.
{"formula": "Ba3NdIrO6", "space_group": "R-3c", "property": "refractive index and optical absorption", "method": {"name": "r²SCAN by independent particles, moved to HSE06's gap, without excitons, local fields, phonons or spin–orbit coupling", "program": "our DFT code", "known_error": "We have no test with 4f electrons held in the core, and in our tests on 54 other crystals with direct gaps over 1.2 eV, it missed the refractive index measured below the gap by 3% on average."}, "notes": ["If p, d or f levels of Ir form a band edge, spin–orbit coupling mixes them, which can brighten a weak or forbidden transition, though not one that parity forbids. The 4f electrons of Nd are held in the core, so every transition from or to them is missing, and the real crystal can absorb light below these onsets.", "If this gap lies between the filled and the empty d levels of Ir, excitations within that shell can absorb light far below it.", "The onsets share the error of HSE06's gap. We have no test on such crystals, and in our tests on nine compounds of Pd, Pt or Ir without moments, none an oxide, fluoride or chloride, HSE06 missed the measured gap by 0.3 eV on average, either way.", "The remaining notes are on the crystal's structure and ground state.", "Nd is calculated as trivalent, with its 4f electrons held in the core, so their moment and levels are left out. Its PAW file is pslibrary's, regenerated with an added f projector that was set by agreement with VASP.", "The gap in r²SCAN is usually too narrow, but the 4f levels that are left out, above all Pr's and Tb's, can really lie inside a wide gap, and make the real one narrower still.", "With spin–orbit coupling a gap in r²SCAN is usually too narrow, so it needn't be nearer the real one than the gap without.", "The ground state's values with spin–orbit coupling are our DFT code's without it, plus the changes that VASP finds in r²SCAN, since our DFT code can't add it with our PAW files that hold 4f electrons in the core."], "caution": "Some of these results are doubtful; see the notes after them.", "structure": {"cell": {"a": 10.344, "c": 11.851}, "sites": [["Ba", "18e", 0.3677, 0, 0.25], ["Nd", "6a", 0, 0, 0.25], ["Ir", "6b", 0, 0, 0], ["O", "36f", 0.0188, 0.1721, 0.3909]], "relaxed_in": "r²SCAN", "starting_structure": "a guess, made by putting other elements into another crystal's structure, and relaxing or resizing it with learned potentials"}, "values": {"refractive_index_at_long_wavelengths": 2.15, "electronic_permittivity": 4.64, "refractive_index_at_589_nm": 2.24, "refractive_index_at_589_nm_by_polarisation": {"across c": 2.17, "along c": 2.35}, "birefringence_at_long_wavelengths": 0.143, "birefringence_at_589_nm": 0.179, "abbe_number": 16, "onset_of_direct_absorption_at_1_per_μm_eV": 3.1, "onset_above_band_gap_eV": 0.05, "onset_of_direct_absorption_at_10_per_μm_eV": 3.34, "direct_absorption_at_589_nm_per_μm": 0, "efficiency_of_an_ideal_solar_cell_0.5_μm_thick_by_direct_absorption_percent": 3.4}, "ground_state": {"method": "r²SCAN", "program": "our DFT code", "energy_above_hull_meV_per_atom": 0, "magnetic_order_without_4f_moments": "none"}, "notes_on_the_results": {"notes": ["Every transition is moved up by 0.97 eV, which makes the least direct gap 3.10 eV, as in HSE06. The band gap in HSE06 is 3.05 eV, and without phonons nothing is absorbed between the two.", "The transition across r²SCAN's least direct gap, at Γ, is weak: its Kane energy 2|p|²/m is 0.70 eV, as a mean over polarisations (0.00 across c and 2.1 along c). The first transition at that point whose mean Kane energy is 1 eV or more lies 2.60 eV higher.", "The polarisations' onsets lie close together: their spread, from where one reaches 1 per μm to where all do, is 0.06 eV.", "Up to 10 eV, the mean ε₂, smoothed by 0.1 eV, has 5 peaks, of which the lowest in energy and the most prominent are 1.7 at 3.6 eV, 6.6 at 6.4 eV, 7.3 at 7.5 eV and 5.6 at 9.5 eV.", "Sunlight (AM1.5G) offers 1.6 mA/cm² above the band gap of 3.05 eV, of which a film 500 nm thick on a mirror, with no reflection at its front, absorbs 1.3 by direct transitions. With only the radiative loss of a perfect absorber with that gap, a film's efficiency would be 3.4%.", "Spin–orbit coupling, which is left out, narrows the least direct gap by an estimated 0.18 eV, and may move the onsets by as much.", "The remaining notes are on the crystal's structure and ground state.", "The ground state's band edges weren't searched for again with spin–orbit coupling, so its gap with that may be too wide."]}, "run_times": {"this_property": ["Our DFT code, HSE06 single point with band energies (22 atoms, 32 k-points, bands at 3 k-points): 3.0 min on 16 vCPUs (Intel Xeon).", "Our DFT code, r²SCAN single point with independent-particle optics (22 atoms, 54 k-points, 219 bands, k·p interpolation between the k-points): 1.8 min on 4 vCPUs (Intel Xeon).", "Our DFT code, r²SCAN single point with independent-particle optics (22 atoms, 54 k-points, 1 k-point for the optics, 84 empty bands): 32 s on 4 vCPUs (Intel Xeon).", "Together these used 58 vCPU-minutes."]}}